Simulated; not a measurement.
{"formula": "Ni2Pt3", "space_group": "P-1", "property": "Bader charges", "method": {"name": "r²SCAN, with Bader's analysis of the density", "program": "our DFT code", "known_error": "In our tests on over 100 crystals, our DFT code's and VASP's mean charges of an element differed by 0.01 e in the median, and by about 0.3 e at most, in perchlorates, where our DFT code's match a calculation with all the electrons."}, "notes": ["Sites are numbered by element in the order of the structure's list, and are given only where an element's atoms differ by 0.05 e or more.", "A Bader charge is not an oxidation state: in a salt it's usually smaller, and in an alloy it also counts how the atoms share the space.", "Our own script averages the atoms' charges, and gives any maximum of the density on a bond between two like atoms of a non-metal or metalloid to those atoms.", "Electrons between the atoms, as in an electride, count as an atom's unless the density has a maximum there.", "The values leave out spin–orbit coupling.", "The remaining notes are on the crystal's structure and ground state.", "r²SCAN can give a metal moments that are too large, or that the real one lacks, and can choose the wrong order."], "structure": {"cell": {"a": 4.651, "b": 4.658, "c": 7.056, "alpha": 71.27, "beta": 71.46, "gamma": 81.29}, "sites": [["Ni", "2i", 0.2445, 0.2522, 0.2535], ["Ni", "2i", 0.2464, 0.6447, 0.4488], ["Pt", "2i", 0.2426, 0.054, 0.6356], ["Pt", "2i", 0.2504, 0.8473, 0.0574], ["Pt", "2i", 0.2602, 0.4597, 0.8361]], "relaxed_in": "r²SCAN", "starting_structure": "a calculated one from the Alexandria database"}, "values": {"mean_charges_e": {"Ni": 0.42, "Pt": -0.28}, "charges_of_unlike_sites_e": {"Pt1": -0.36, "Pt2": -0.22, "Pt3": -0.27}, "mean_basin_volumes_Å3": {"Ni": 10.2, "Pt": 16.0}}, "ground_state": {"method": "r²SCAN", "program": "our DFT code", "energy_above_hull_meV_per_atom": 40, "magnetic_order": "ferromagnetic"}, "run_times": {"this_property": ["Our DFT code, r²SCAN single point with Bader charges (10 atoms, 672 k-points, spin-polarised): 2.7 min on 16 vCPUs (AMD EPYC)."]}}